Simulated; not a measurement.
{"formula": "Ti2O3", "space_group": "R-3c", "property": "sound speeds, the Debye temperature, and rough estimates of the thermal conductivity", "method": {"name": "Christoffel's equation for sound, starting from the crystal as relaxed in BEEF-vdW", "program": "VASP 6.6.1", "run_in": "BEEF-vdW", "by_quantity": ["Debye temperature, longitudinal speed of sound, transverse speed of sound: BEEF-vdW, from the elastic constants"], "in_general": "The elastic constants, from strained cells in the ground state's own method, give the speeds and the Debye temperature. Cahill's model gives the conductivity of a glass, and Slack's formula a rough one for the crystal, with no scattering calculated and the anharmonicity guessed from Poisson's ratio. In our test on 51 measured crystals, with r²SCAN's elastic constants, Slack's was typically off by a factor of 2.6, either way. The ground state's own program gives the stresses. Our own scripts fit the elastic constants to them, and apply the published formulas."}, "values": {"longitudinal_sound_speed_of_a_polycrystal_in_km/s": 8.45, "shear_sound_speed_of_a_polycrystal_in_km/s": 4.4, "Debye_mean_of_the_sound_speeds_in_km/s": 4.91, "highest_sound_speed_in_any_direction_in_km/s": 8.63, "lowest_sound_speed_in_any_direction_in_km/s": 4.1, "acoustic_impedance_of_a_polycrystal_in_MRayl": 38.0, "Debye_temperature_from_the_elastic_constants_in_K": 666, "least_lattice_thermal_conductivity_at_300_K_by_Cahill's_model_in_W/(m_K)": 1.45, "lattice_thermal_conductivity_at_300_K_by_Slack's_formula_in_W/(m_K)": null}, "structure": {"cell": {"a": 5.128, "c": 13.977}, "sites": [["Ti", "12c", 0, 0, 0.1549], ["O", "18e", 0.3133, 0, 0.25]], "relaxed_in": "BEEF-vdW", "starting_structure": "a measured one from the Crystallography Open Database"}, "notes_on_the_results": {"notes": ["Sound, from the elastic constants by VASP's BEEF-vdW: in a polycrystal 8.45 km/s lengthwise and 4.40 in shear, from a bulk modulus of 206 GPa, a shear modulus of 86.9 GPa and a density of 4.50 g/cm³. Its acoustic impedance is 38.0 MRayl.", "The three waves' speeds in km/s are 8.48, 4.63 and 4.37 along a; 8.06, 4.56 and 4.56 along c. Over all directions they range from 4.10 to 8.63.", "Debye temperature: 666 K, from a mean speed of 4.91 km/s, which is over the single crystal's directions and weights the slowest waves most.", "Cahill's model gives 1.45 W/(m K) at 300 K for the conductivity that its lattice would have as a glass, which is roughly the least that it could have.", "In BEEF-vdW it is a metal, whose electrons carry and scatter heat, so Slack's estimate is left out."]}, "run_times": {"this_calculation": ["The learned potential PET-OMat, finite-difference Hessian to precondition DFT's relaxation, 4 runs (10 atoms): 9 to 10 s each on 4 vCPUs (AMD EPYC), summing to 38 s.", "VASP, BEEF-vdW relaxation in a fixed cell for the elastic constants, 4 runs (10 atoms, 11×11×11 k-mesh): from 17 min to 29 min (both of those: 5 steps) on 16 vCPUs, summing to 95 min.", "Together these used 25 vCPU-hours."]}}